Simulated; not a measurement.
{"formula": "C12H10Br2Se2", "space_group": "P2_1", "property": "refractive index and optical absorption", "method": {"name": "r²SCAN+rVV10 by independent particles, moved to HSE06's gap, without excitons, local fields, phonons or spin–orbit coupling", "program": "dft", "known_error": "In our tests on three crystals of molecules or rare-gas atoms the refractive index was 6 to 9% too high, partly because their relaxed cells are denser than the measured ones."}, "notes": ["Local fields, which are strong in a molecule or a molecular ion, would lower the index most along its bonds, and can halve the birefringence.", "The onsets rest on HSE06's gap, which is too narrow in such crystals, and leave out excitons, which lower a real edge and so take back much of that error, or reverse it. In our two tests, that gap lay 0.3 and 0.4 eV above the measured edge of absorption.", "Coordinates of k are in the reciprocal axes of the conventional cell."], "caution": "The crystal's structure or ground state is in some doubt; see the notes after the results.", "structure": {"cell": {"a": 6.015, "b": 7.017, "c": 15.479, "beta": 91.19}, "sites": [["C", "2a", 0.0089, -0.0019, 0.4336], ["C", "2a", 0.0688, 0, 0.5208], ["C", "2a", 0.0892, 0.2782, 0.0074], ["C", "2a", 0.0926, 0.2674, 0.9177], ["C", "2a", 0.1611, 0.0611, 0.3735], ["C", "2a", 0.2593, 0.3717, 0.0525], ["C", "2a", 0.2785, 0.0642, 0.5467], ["C", "2a", 0.2645, 0.3555, 0.8737], ["C", "2a", 0.3693, 0.1316, 0.3988], ["C", "2a", 0.427, 0.1322, 0.4863], ["C", "2a", 0.4311, 0.4579, 0.0081], ["C", "2a", 0.4328, 0.4525, 0.9184], ["H", "2a", 0.0369, 0.6909, 0.1174], ["H", "2a", 0.0464, 0.712, 0.9584], ["H", "2a", 0.0478, 0.4506, 0.4316], ["H", "2a", 0.1542, 0.4477, 0.5865], ["H", "2a", 0.2581, 0.3794, 0.1224], ["H", "2a", 0.3266, 0.0613, 0.6145], ["H", "2a", 0.4113, 0.6853, 0.4927], ["H", "2a", 0.4356, 0.0221, 0.1163], ["H", "2a", 0.4843, 0.1832, 0.351], ["H", "2a", 0.4367, 0.0311, 0.9567], ["Se", "2a", 0.094, 0.0469, 0.252], ["Se", "2a", 0.2702, 0.3417, 0.7493], ["Br", "2a", 0.1151, 0.8429, 0.7588], ["Br", "2a", 0.3437, 0.6764, 0.2565]], "relaxed_in": "r²SCAN+rVV10", "starting_structure": "a measured one from the Crystallography Open Database"}, "values": {"refractive_index_at_long_wavelengths": 2.12, "electronic_permittivity": 4.48, "refractive_index_at_589_nm": 2.31, "refractive_index_at_589_nm_by_polarisation": {"at 4° from c": 2.08, "along b": 2.38, "nearly perpendicular to the bc plane": 2.44}, "birefringence_at_long_wavelengths": 0.233, "birefringence_at_589_nm": 0.359, "abbe_number": null, "onset_of_direct_absorption_at_1_per_μm_eV": 2.46, "onset_above_band_gap_eV": 0.05, "onset_of_direct_absorption_at_10_per_μm_eV": 2.87, "direct_absorption_at_589_nm_per_μm": 0, "efficiency_of_an_ideal_solar_cell_0.5_μm_thick_by_direct_absorption_percent": 13.1}, "ground_state": {"method": "r²SCAN+rVV10", "program": "dft", "energy_above_hull_meV_per_atom": 154, "magnetic_order": "none"}, "notes_on_the_results": {"notes": ["Every transition is moved up by 0.74 eV, which makes the least direct gap 2.43 eV, as in HSE06. The band gap in HSE06 is 2.40 eV, and without phonons nothing is absorbed between the two.", "The transition across r²SCAN+rVV10's least direct gap, at the zone-boundary point k = (0.5, 0, 0), is weak: its Kane energy 2|p|²/m is 0.07 eV, as a mean over polarisations. The first transition at that point whose mean Kane energy is 1 eV or more lies 1.35 eV higher.", "Some polarisation reaches 1 per μm at 2.44 eV, and at 3.21 eV all of them do, a spread of 0.78 eV. The first polarisation lies along b and the last along c, 90° apart.", "Up to 9 eV, the mean ε₂, smoothed by 0.1 eV, has peaks of 2.3 at 3.0 eV, 7.3 at 4.1 eV and 6.7 at 6.1 eV.", "The mean index rises by 0.2823 from 656 to 486 nm, for an Abbe number of 4.6, which doesn't count, since the crystal absorbs at or near those wavelengths.", "Sunlight (AM1.5G) offers 7.5 mA/cm² above the band gap of 2.40 eV, of which a film 500 nm thick on a mirror, with no reflection at its front, absorbs 6.8. With only the radiative loss of a perfect absorber with that gap, a film's efficiency would be 13.1%.", "The remaining notes are on the crystal's structure and ground state.", "In our tests on crystals of molecules, so narrow a gap in r²SCAN+rVV10 was typically 25 to 40% narrower than HSE06's, which may itself be too narrow."]}, "run_times": {"this_property": ["HSE06 single point with band energies (52 atoms, 18 k-points, bands at 7 k-points): 2.4 min on 32 vCPUs (Intel Xeon).", "r²SCAN+rVV10 single point with independent-particle optics (52 atoms, 24 k-points, 249 bands, k·p interpolation between the k-points): 2.2 min on 16 vCPUs (Intel Xeon).", "r²SCAN+rVV10 single point with independent-particle optics (52 atoms, 24 k-points, 1 k-point for the optics, 71 empty bands): 48 s on 16 vCPUs (Intel Xeon).", "Together these used 2.1 vCPU-hours."]}}